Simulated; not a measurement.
{"material": "amorphous As₂₁Se₆₇S₁₂", "family": "infrared chalcogenide glasses", "design": {"base": "Se", "second": "As", "second_percent": 21, "third": "S", "third_percent": 12, "fourth": null, "fourth_percent": 0}, "nominal_atomic_percent": {"As": 21.0, "S": 12.0, "Se": 67.0}, "method": "One cell of this glass, which learned potentials quenched from the melt and DFT then relaxed. One cell's values scatter about the glass's. The melts were cooled under a load, which was chosen to bring six trial glasses near their measured densities. So fast a quench leaves more disorder than a real glass has, and the composition may really crystallise or unmix. VASP then calculated the cells in r²SCAN+rVV10 at one k-point, without spin. A cell counts as relaxed if no force is over 0.15 eV/Å. A learned potential proposes how the ions follow a strain or a field, and directions in which it slides are pinned. That can leave one cell's modulus a fifth too high. The moduli are Voigt's averages, an upper bound. Neighbours are counted within 0.4 Å of the sum of their covalent radii but not across four-membered rings, and their means are over the atoms. The mean bond length averages each kind of bond's median. The formation energy is from the elements' crystals and molecules, whose runs had their own cutoff and k-meshes, with no correction. The electrons' responses are plain r²SCAN's. The spectrum is of independent electrons on a finer mesh, with the empty bands raised by HSE06's shift. Tauc's line is fitted where α is 100,000 to 400,000 per cm. The index is at 1550 nm, from that spectrum alone. The index leaves out the defects' absorption, below the Tauc gap or under 0.25 eV in r²SCAN. A nearly gapless cell's index can be a fifth from the others'.", "check_against_measurements": {"summary": "Against measurements on chalcogenide films and glasses, this method's mean error, and its root-mean-square error in a change, were: density 3% low and 4% (32 cases, and 1 with no value); Young's modulus 14% low and 20% (32 cases); index 7% high and 11% (18 cases); dielectric constant κ 4% high and 24% (8 cases, and 2 with no value); Tauc gap 22% low and 29% (27 cases). Over amorphous materials of all sorts, they were 1% high and 2% for 50 bond lengths, and 1% high and 13% for 53 coordination numbers. Between like materials the Tauc gap did no better than predicting no change. There were too few cases to judge dielectric constant κ. No formation energy or thermal conductivity was compared.", "properties": {"density": {"bar": "met", "least_change_taken_as_resolved": "10%"}, "Young's modulus": {"bar": "missed, with an error in a change of 20%, against a bar of 13% and 44% for predicting no change", "least_change_taken_as_resolved": "22%"}, "refractive index": {"bar": "missed, with an error in a change of 11%, against a bar of 3.5% and 22% for predicting no change", "least_change_taken_as_resolved": "13%"}, "mean bond length": {"bar": "missed, with an error in a change of 2.7% among films, against a bar of 2% and 22% for predicting no change", "least_change_taken_as_resolved": "4%"}, "mean coordination number": {"bar": "missed, with an error in a change of 13% (15% among films), against a bar of 10% and 69% for predicting no change", "least_change_taken_as_resolved": "17%"}}, "failed": {"Tauc gap, between like materials": "an error in a change of 29%, against a bar of 9% and 24% for predicting no change"}}, "atoms_in_the_cell": {"As": 20, "S": 12, "Se": 65}, "density_g_per_cm3": 3.996, "youngs_modulus_gpa": 10.303, "mean_coordination": 2.206, "mean_bond_length_angstrom": 2.362, "formation_energy_ev_per_atom": 0.029, "static_dielectric_constant": 8.321, "refractive_index": 2.596, "tauc_gap_ev": 1.622, "bulk_modulus_gpa": 10.715, "shear_modulus_gpa": 3.845, "electronic_dielectric_constant": 6.629, "hse06_gap_between_levels_at_gamma_ev": 2.007, "failures": [], "structure_from_the_learned_potential": {"cubic_cell_side_angstrom": 14.182, "positions_angstrom": {"As": [[4.072, 13.869, 10.369], [9.635, 8.872, 1.451], [10.463, 13.642, 7.526], [2.457, 10.496, 14.122], [9.775, 5.803, 5.609], [5.725, 13.775, 2.957], [0.836, 11.796, 7.169], [10.961, 1.588, 12.783], [1.253, 6.333, 1.384], [5.392, 11.354, 12.372], [8.106, 7.932, 9.174], [12.478, 3.639, 10.455], [10.731, 9.399, 12.225], [5.616, 7.602, 2.14], [7.538, 11.475, 7.471], [9.776, 2.496, 5.887], [10.565, 6.219, 11.376], [3.451, 2.443, 2.364], [4.35, 5.488, 14.074], [2.335, 7.052, 6.833]], "S": [[1.793, 13.726, 6.352], [13.007, 2.371, 12.265], [5.106, 13.189, 5.118], [7.633, 6.289, 13.813], [2.108, 5.235, 13.79], [4.912, 1.702, 9.67], [11.856, 11.012, 11.101], [11.435, 13.607, 13.215], [1.57, 11.841, 12.512], [2.749, 0.414, 1.646], [9.213, 5.344, 0.344], [10.848, 5.881, 3.615]], "Se": [[12.073, 13.205, 2.527], [0.544, 8.558, 6.324], [4.371, 7.92, 0.125], [4.094, 4.956, 10.468], [8.513, 3.185, 0.642], [1.956, 4.706, 4.42], [10.444, 7.397, 9.248], [4.836, 1.916, 7.501], [4.12, 12.463, 8.403], [7.788, 5.656, 8.275], [5.819, 8.918, 5.216], [12.825, 2.627, 3.597], [11.334, 11.406, 7.174], [7.761, 11.255, 3.768], [1.417, 11.431, 1.871], [13.377, 0.403, 3.926], [4.595, 1.88, 13.12], [2.422, 6.645, 10.471], [13.108, 11.617, 5.669], [8.953, 12.635, 9.088], [4.138, 8.892, 3.514], [14.041, 2.948, 1.55], [5.698, 5.672, 7.209], [0.368, 8.861, 11.016], [5.791, 1.983, 2.929], [10.358, 9.401, 3.684], [10.666, 2.404, 0.892], [7.621, 10.26, 1.63], [2.108, 10.435, 10.899], [6.813, 0.831, 6.829], [1.709, 0.17, 10.556], [8.433, 9.233, 7.131], [11.135, 4.201, 6.89], [5.796, 10.909, 9.033], [8.652, 10.334, 11.36], [11.076, 10.359, 0.212], [6.292, 0.49, 13.979], [0.087, 9.472, 2.401], [6.38, 6.619, 5.191], [12.013, 7.72, 3.918], [8.398, 4.069, 4.666], [1.067, 1.92, 9.095], [12.944, 5.88, 11.332], [7.503, 5.658, 11.554], [8.084, 13.567, 3.381], [11.866, 0.367, 9.303], [2.94, 13.102, 4.576], [6.908, 9.421, 12.683], [0.06, 4.717, 5.74], [2.494, 0.903, 13.689], [14.16, 8.221, 0.441], [2.017, 10.308, 5.693], [10.088, 3.925, 10.765], [3.229, 8.104, 8.825], [8.483, 2.131, 7.885], [2.597, 2.409, 4.597], [4.71, 5.32, 2.282], [4.566, 11.583, 0.419], [0.926, 5.422, 7.882], [7.061, 13.147, 12.39], [13.351, 5.133, 1.155], [13.66, 0.874, 7.765], [13.133, 13.273, 0.406], [12.962, 9.848, 9.597], [5.534, 6.769, 11.104]]}}, "structure_relaxed_by_dft": {"cubic_cell_side_angstrom": 14.286, "positions_angstrom": {"As": [[4.077, 13.989, 10.405], [9.61, 9.056, 1.447], [10.686, 13.235, 7.488], [2.386, 10.657, 0.03], [9.797, 5.827, 5.755], [5.849, 14.02, 2.97], [0.842, 11.995, 7.077], [11.096, 1.725, 12.732], [1.159, 6.688, 1.41], [5.401, 11.206, 12.641], [8.069, 7.943, 9.302], [12.61, 3.958, 10.505], [10.778, 9.56, 12.411], [5.616, 7.722, 2.217], [7.582, 11.527, 7.579], [9.894, 2.467, 5.954], [10.513, 6.398, 11.537], [3.59, 2.543, 2.425], [4.214, 5.626, 14.221], [2.033, 7.201, 6.969]], "S": [[1.815, 13.595, 5.732], [13.15, 2.357, 12.035], [5.223, 13.554, 5.141], [7.421, 5.882, 13.954], [1.975, 5.563, 13.896], [5.044, 1.697, 9.804], [11.952, 11.123, 11.267], [11.554, 13.827, 13.15], [1.653, 11.984, 12.612], [2.907, 0.486, 1.708], [9.116, 5.274, 0.455], [10.664, 5.978, 3.667]], "Se": [[12.241, 13.481, 2.356], [0.186, 8.728, 6.698], [4.426, 8.047, 0.139], [3.982, 4.979, 10.495], [8.867, 3.042, 0.888], [2.086, 4.72, 4.593], [10.437, 7.569, 9.394], [5.151, 1.916, 7.635], [4.161, 12.679, 8.369], [7.743, 5.679, 8.344], [5.85, 9.022, 5.273], [13.124, 2.769, 3.507], [11.466, 11.004, 6.927], [7.797, 11.443, 3.766], [1.309, 11.65, 1.93], [13.704, 0.515, 3.616], [4.688, 1.794, 13.152], [2.419, 6.746, 10.593], [13.156, 11.924, 5.598], [9.111, 12.517, 9.176], [4.145, 9.0, 3.609], [0.027, 3.258, 1.497], [5.679, 5.8, 7.264], [0.398, 8.962, 11.188], [5.957, 2.127, 2.828], [10.305, 9.537, 3.702], [11.118, 2.567, 0.717], [7.574, 10.407, 1.652], [2.191, 10.497, 11.066], [7.111, 0.713, 7.107], [1.713, 0.277, 10.515], [8.374, 9.251, 7.252], [11.277, 4.204, 6.881], [5.707, 11.029, 9.024], [8.625, 10.299, 11.504], [11.006, 10.625, 0.261], [6.352, 0.359, 13.98], [14.21, 9.735, 2.482], [6.396, 6.71, 5.226], [11.901, 7.788, 3.894], [8.368, 4.057, 4.936], [1.018, 1.84, 8.891], [12.908, 6.098, 11.666], [7.435, 5.362, 11.669], [8.22, 13.721, 3.316], [12.316, 13.954, 9.138], [3.362, 12.486, 4.561], [6.992, 9.3, 12.927], [0.152, 4.595, 5.886], [2.558, 0.994, 13.88], [14.077, 8.515, 0.512], [1.933, 10.171, 5.907], [10.208, 4.102, 10.819], [3.189, 8.163, 8.877], [8.836, 1.988, 8.066], [2.963, 2.518, 4.739], [4.587, 5.495, 2.341], [4.55, 11.676, 0.536], [0.972, 5.35, 8.047], [7.053, 13.015, 12.464], [13.409, 5.401, 1.324], [13.862, 0.579, 7.523], [13.254, 13.439, 0.195], [13.085, 9.923, 9.792], [5.546, 6.635, 11.244]]}}, "run_times": ["melt and quench on a learned NEP in LAMMPS, and an anneal on PET-MAD-S 1.6, 6 runs (97 to 103 atoms): 702 to 1,269 s each on 4 vCPUs (AMD EPYC, Intel Xeon).", "r²SCAN+rVV10 relaxation in VASP, 6 runs (97 to 103 atoms): 643 to 16,929 s each on 16 vCPUs (AMD EPYC, Intel Xeon).", "r²SCAN response to a field in VASP, with no result: 6,234 s on 16 vCPUs (AMD EPYC).", "r²SCAN+rVV10 elastic constants in VASP, 5 runs (97 to 103 atoms): 649 to 1,510 s each on 16 vCPUs (AMD EPYC, Intel Xeon).", "HSE06 levels in VASP, 4 runs (97 to 103 atoms): 227 to 313 s each on 16 vCPUs (AMD EPYC).", "r²SCAN optical spectrum in VASP, 4 runs (97 to 103 atoms): 638 to 1,102 s each on 16 vCPUs (AMD EPYC).", "r²SCAN response to a field in VASP, 3 runs (97 to 103 atoms): 1,921 to 3,626 s each on 16 vCPUs (AMD EPYC, Intel Xeon).", "r²SCAN+rVV10 force constants in VASP, 3 runs (97 to 103 atoms): 582 to 1,128 s each on 16 vCPUs (AMD EPYC, Intel Xeon)."]}